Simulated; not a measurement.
{"formula": "Mg3WRh4", "space_group": "I4/mmm", "property": "optical response and colour of a metal", "method": {"name": "r²SCAN", "program": "dft", "known_error": "In our tests on 21 metals, its reflectance near 633 nm missed the measured one by 4 percentage points in the median, but by 19 to 28 in copper, TiN and AuAl₂, and in an earlier test by 38 in VN."}, "notes": ["The spectrum is that of independent particles, without local fields or spin–orbit coupling. The free electrons' damping isn't calculated, but taken as 0.1 eV. The transitions between bands are smeared by 0.1 eV, and their lifetimes, which would smooth peaks and dips, are left out.", "A reflectance is a flat surface's at normal incidence, and the colour is that of its mirror reflection in daylight. They and ε are means over polarisations. The film is free-standing and has that mean ε, and the sunlight is AM1.5G. The sphere is far smaller than the wavelength, and a value for a range is a mean over photon energy. The dip is the lowest clear local minimum from 390 to 750 nm, and its place is only rough.", "The lowest plasmon is taken as the first energy at which ε₁ rises through zero with an ε₂ under 2, or under 5 if that zero is sharp. The strongest peak of energy loss can lie far higher. Over 8 eV ε₁ often grazes zero, so the plasmon can be many eV wide, and another zero could have counted. Its energy hasn't been tested against measurement."], "structure": {"cell": {"a": 4.356, "c": 12.404}, "sites": [["Mg", "2a", 0, 0, 0], ["Mg", "4e", 0, 0, 0.2472], ["W", "2b", 0, 0, 0.5], ["Rh", "8g", 0, 0.5, 0.1194]], "relaxed_in": "r²SCAN", "starting_structure": "a guess, made by putting other elements into another crystal's structure, and relaxing or resizing it with learned potentials"}, "values": {"unscreened_plasma_energy_of_free_electrons_eV": 2.82, "least_unscreened_plasma_energy_over_polarisations_eV": 2.61, "polarisation_of_plasmon_and_onset": "across c", "lowest_plasmon_eV": 15.53, "interband_onset_eV": null, "reflectance_percent": {"450 nm": 50, "550 nm": 54, "633 nm": 54, "650 nm": 54}, "permittivity_at_633_nm": {"ε1": 3.1, "ε2": 24}, "dip_in_reflectance": {"wavelength_nm": 450, "reflectance_percent": 50}, "interband_ε2": {"0.5 eV": 55, "0.75 eV": 45, "1 eV": 38, "1.25 eV": 34, "1.5 eV": 30, "2 eV": 23, "3 eV": 20, "5 eV": 8.5}, "colour_CIELAB": {"L*": 78, "a*": 0, "b*": 2, "C*": 2}, "sunlight_absorbed_by_an_opaque_piece_percent": 43, "daylight_through_a_10_nm_film_percent": 20, "width_of_hyperbolic_range_eV": 0.0, "absorption_of_a_small_sphere_in_water_um2_per_um3": {"400 to 700 nm": 12, "700 to 1350 nm": 4.2}, "mean_interband_ε2_from_800_to_2500_nm": 40}, "ground_state": {"method": "r²SCAN", "program": "dft", "energy_above_hull_meV_per_atom": 9, "magnetic_order": "none"}, "notes_on_the_results": {"notes": ["The free electrons' plasma energy is 2.82 eV (2.9 across c and 2.6 along c). The plasmon is given for light polarised across c, where the crystal conducts best. That polarisation's ε₁ first rises through zero at 0.44 eV, but with an ε₂ of 61 that is too damped to count as a plasmon. The lowest zero that is sharp, or has little loss, is the plasmon at 15.53 eV.", "For light polarised across c, the ε₂ of the transitions between bands is already over 1 at 0.3 eV, the lowest energy that is looked at, so no onset is given. A clear window, in which it stays under 1 just above the plasmon, is looked for only where the plasmon lies under 5 eV.", "At 633 nm, depending on the polarisation, it reflects 56% across c and 49% along c, a contrast of 7 points.", "The absorption of a small sphere of it in water has no strong, clear peak between 0.5 and 5 eV, but rises to 61 μm² per μm³ by 5 eV. The sphere's plasmon needs ε₁ near −3.5 and a small ε₂.", "From 1.32 eV to 1.84 eV, ε₁ is negative for one polarisation and positive for another, and that is the widest of several such stretches. But to count as hyperbolic it has to be larger in size than ε₂ in both, and no such range is 0.05 eV wide. Within that stretch it comes nearest at 1.52 eV, where ε is 9.3 + 29i across c and −10 + 31i along c."]}, "run_times": {"this_property": ["r²SCAN single point with independent-particle optics (8 atoms, 512 k-points, 119 bands, k·p interpolation between the k-points): 1.7 min on 4 vCPUs (AMD EPYC)."]}}